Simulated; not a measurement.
{"formula": "YAlS3", "space_group": "Pnma", "property": "Seebeck coefficient against doping and temperature", "of": {"carriers": "holes"}, "method": {"name": "Boltzmann equation at a constant relaxation time, on HSE06's bands with spin–orbit coupling, as our own script fitted them to its levels and r²SCAN's", "program": "The DFT code and BoltzTraP2 26.3.1", "known_error": "In our only tests with gaps over 1 eV in r²SCAN, on three oxides and TiCoSb, whose gaps reach 2.2 eV, it fell short of all 14 measured coefficients, typically by a third. Our checks add no k-points between the lines that a note describes, so a value can occasionally be off by several times what they show, above all where many bands cross near an edge, as in a supercell."}, "notes": ["Each mass is that of one parabolic band with as many holes and the same conductivity or Seebeck coefficient.", "The values without an axis are for grains of all orientations side by side.", "While one sign of carrier conducts, the coefficient depends on how the relaxation time changes with energy, and not on its length. The second set of values has scattering in proportion to the density of states, which in doped crystals missed measurements by more, nearly always falling short, and sometimes had the wrong sign.", "Doping only moves the Fermi level in the static crystal's bands, which is crude at 10²¹ per cm³. Phonon drag and polarons are left out, and whether the crystal can be so doped or so heated isn't calculated.", "The remaining notes are on the crystal's structure and ground state.", "The gap in r²SCAN is typically 20 to 30% too narrow, by our tests."], "caution": "The crystal's structure or ground state is in some doubt; see the notes after the results.", "structure": {"cell": {"a": 6.794, "b": 9.048, "c": 6.255}, "sites": [["Y", "4c", 0.1012, 0.25, 0.4641], ["Al", "4a", 0, 0, 0], ["S", "4c", 0.4713, 0.25, 0.6239], ["S", "8d", 0.1841, 0.5578, 0.6836]], "relaxed_in": "r²SCAN", "starting_structure": "a calculated one from the Alexandria database"}, "values": {"net_doping_per_cm3": [1e+18, 1e+19, 1e+20, 1e+21], "seebeck_coefficient_microvolt_per_K": {"300 K": [482, 289, 133, 48], "600 K": [608, 412, 229, 93], "900 K": [680, 482, 291, 129]}, "seebeck_coefficient_with_scattering_by_density_of_states_microvolt_per_K": {"300 K": [409, 217, 70, 15], "600 K": [520, 324, 146, 34], "900 K": [588, 391, 202, 56]}, "seebeck_coefficient_by_axis_microvolt_per_K": {"a": {"300 K": [508, 316, 161, 47], "600 K": [638, 441, 253, 93], "900 K": [697, 499, 304, 127]}, "b": {"300 K": [466, 273, 114, 43], "600 K": [583, 386, 206, 83], "900 K": [656, 459, 269, 116]}, "c": {"300 K": [504, 310, 149, 56], "600 K": [630, 433, 247, 110], "900 K": [704, 506, 313, 150]}}, "conductivity_over_relaxation_time_1e18_per_ohm_m_s": {"300 K": [0.033, 0.32, 2.7, 23], "600 K": [0.027, 0.27, 2.5, 21], "900 K": [0.024, 0.24, 2.3, 20]}, "conductivity_over_relaxation_time_by_axis_1e18_per_ohm_m_s": {"a": {"300 K": [0.021, 0.21, 2.2, 25], "600 K": [0.023, 0.23, 2.3, 23], "900 K": [0.022, 0.22, 2.2, 21]}, "b": {"300 K": [0.059, 0.57, 4.4, 27], "600 K": [0.041, 0.4, 3.6, 25], "900 K": [0.032, 0.32, 3.0, 22]}, "c": {"300 K": [0.017, 0.17, 1.7, 16], "600 K": [0.017, 0.17, 1.7, 16], "900 K": [0.016, 0.16, 1.6, 16]}}, "fermi_level_below_the_valence_band_top_eV": {"300 K": [-0.08, -0.02, 0.07, 0.26], "600 K": [-0.23, -0.11, 0.03, 0.24], "900 K": [-0.4, -0.22, -0.03, 0.21]}, "conductivity_mass_in_electron_masses": {"300 K": [0.87, 0.89, 1.0, 1.2], "600 K": [1.1, 1.1, 1.1, 1.3], "900 K": [1.2, 1.2, 1.2, 1.4]}, "seebeck_mass_in_electron_masses": {"300 K": [0.91, 0.93, 1.1, 1.6], "600 K": [1.2, 1.2, 1.3, 1.7], "900 K": [1.4, 1.4, 1.5, 1.6]}, "highest_power_factor_over_relaxation_time_1e10_W_per_m_K2_s": {"300 K": 6.2, "600 K": 19, "900 K": 33}, "doping_at_that_power_factor_per_cm3": {"300 K": 4e+20, "600 K": 6e+20, "900 K": 8e+20}, "seebeck_coefficient_at_that_power_factor_microvolt_per_K": {"300 K": 77, "600 K": 116, "900 K": 140}, "with_a_coefficient_of_at_least_100_microvolt_per_K": {"highest_power_factor_over_relaxation_time_1e10_W_per_m_K2_s": {"300 K": 5.6}, "doping_at_that_power_factor_per_cm3": {"300 K": 2e+20}, "seebeck_coefficient_at_that_power_factor_microvolt_per_K": {"300 K": 101}}, "gap_of_these_bands_eV": 3.17}, "ground_state": {"method": "r²SCAN", "program": "dft", "energy_above_hull_meV_per_atom": 46, "magnetic_order": "none"}, "notes_on_the_results": {"notes": ["The bands are r²SCAN's, corrected by a fit to HSE06's own levels at 36 k-points. Near the edges the fit misses a point that is left out of it by about 8 meV, on average.", "The bands have a gap of 3.17 eV, against a gap of 2.67 eV in r²SCAN with spin–orbit coupling.", "Within 0.3 eV of their top, the valence bands have maxima at Γ (one valley) and at Γ (one valley, 0.12 eV lower).", "The sums count the calculated bands' states within 1.2 eV of the band edges, with BoltzTraP2's limit on the Fermi function's argument (fd._FD_XMAX) set to 60. For the second set, our script finds the mean squared velocity at each energy in bins of 0.005 meV, on up to eight randomly shifted k-meshes.", "BoltzTraP2 interpolated the bands from 838 k-points that symmetry leaves distinct, and misses further points near the edges by about 2 meV. The crystal's lattice planes lie up to 9.0 Å apart, so each k-point near a band edge was put on a line of 12 across the zone, at right angles to those planes. As a check, the sums were repeated with lines of half as many, and with a Fourier series that is smoother from one line to the next, each time with other random shifts. That changes the given tables of Seebeck coefficients and conductivities by 3% or less, with a coefficient's size taken as at least 86 μV/K and at most 500.", "The highest power factor is sought among the dopings of 10¹⁷ to 10²¹ per cm³ that give the coefficient the carriers' own sign, and leave the Fermi level within 0.5 eV of the gap. At 300 K its coefficient is under 100 μV/K in size, so the carriers' own conduction of heat would leave a poor thermoelectric.", "The remaining notes are on the crystal's structure and ground state.", "Another structure of this formula, one from Alexandria in space group Ama2, lies 8 meV per atom below the crystal."]}, "run_times": {"this_property": ["r²SCAN+SOC single point with band energies, 7 runs (20 atoms, 24 k-points): from 11 s (bands at 6 k-points) to 49 s (bands at 92 k-points) on 16 vCPUs, summing to 3.8 min.", "Gaussian-process model of a hybrid's correction to the bands, 3 runs: 2 to 3 s each on 4 vCPUs, summing to 7 s.", "HSE06+SOC single point with band energies, 2 runs (20 atoms, 12 k-points, light settings): 2.3 min (bands at 18 k-points) and 3.8 min (bands at 12 k-points) on 16 vCPUs.", "r²SCAN+SOC single point with band energies, 5 runs (20 atoms, 24 k-points): from 47 s to 2.4 min (both of those: bands at 97 k-points) on 16 vCPUs (Intel Xeon), summing to 8.5 min.", "BoltzTraP2, band interpolation and Boltzmann transport, 3 runs (20 atoms, 17 bands): from 17 s (838 irreducible k-points) to 20 s (758 irreducible k-points) on 4 vCPUs (AMD EPYC), summing to 55 s.", "BoltzTraP2, band interpolation and search for valleys (20 atoms, 17 bands, 360 irreducible k-points): 3 s on 4 vCPUs (AMD EPYC).", "Together these used 5.0 vCPU-hours."]}}